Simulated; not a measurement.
{"formula": "YVSi", "space_group": "P4/nmm", "property": "a calculation that gave no result", "of": {"calculation": "magnetocrystalline anisotropy", "settings": {"functional": "r2SCAN", "self-consistent": false}}, "method": {"name": "magnetocrystalline anisotropy, for the crystal as relaxed in r²SCAN", "program": "dft"}, "notes": ["The remaining notes are on the crystal's structure and ground state.", "r²SCAN can give a metal moments that are too large, or that the real one lacks, and can choose the wrong order."], "structure": {"origin_choice": 2, "cell": {"a": 3.856, "c": 7.673}, "sites": [["Y", "2c", 0.25, 0.25, 0.3472], ["V", "2a", 0.75, 0.25, 0], ["Si", "2c", 0.25, 0.25, 0.7834]], "relaxed_in": "r²SCAN", "starting_structure": "a calculated one from the Alexandria database"}, "ground_state": {"method": "r²SCAN", "program": "dft", "energy_above_hull_meV_per_atom": 42, "magnetic_order": "ferromagnetic"}, "notes_on_the_results": {"notes": ["The anisotropy is not settled, since the spins' response to spin–orbit coupling could not be solved."]}, "run_times": {"this_calculation": ["r²SCAN single point with force-theorem magnetic anisotropy, stopped by an error (6 atoms, 432 k-points, spin-polarised): 18 s on 16 vCPUs (AMD EPYC)."]}}